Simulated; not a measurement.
{"formula": "V3Al", "space_group": "P2_1/m", "property": "relaxed structure and formation energy", "method": {"name": "r²SCAN", "program": "dft", "known_error": "On magnetic metals in our tests, it missed measured formation enthalpies by 0.08 eV per atom and volumes by 2% on average. Its competing phases and elements may have used any of our builds. Put on one zero, their energies agreed within 0.13 meV per atom in nine of ten, but about one magnetic run in fifty ended in another state."}, "notes": ["A learned potential took the relaxation's first steps, and DFT finished it. No distortion of lower symmetry was looked for, except any that an order of spins or orbitals brings, so the crystal may be unstable against one.", "In our tests the cohesive energies of 22 transition metals missed by 0.4 eV per atom on average, and a compound carries its elements' errors in proportion.", "The states at the Fermi level are averaged over about 0.1 eV.", "A label such as V1 counts that element's sites, in the structure's order.", "The formation energy is relative to bcc V and fcc Al.", "r²SCAN can give a metal moments that are too large, or that the real one lacks, and can choose the wrong order."], "caution": "Some of these results are doubtful; see the notes after them.", "structure": {"cell": {"a": 5.131, "b": 4.167, "c": 5.294, "beta": 100.99}, "sites": [["V", "2e", 0.121, 0.25, 0.1973], ["V", "2e", 0.1136, 0.25, 0.7126], ["V", "2e", 0.634, 0.25, 0.9326], ["Al", "2e", 0.6339, 0.25, 0.4266]], "relaxed_in": "r²SCAN", "before_relaxation": {"source": "a calculated one from the Alexandria database", "space_group": "P2_1/m", "cell": {"a": 5.112, "b": 4.182, "c": 5.309, "beta": 101.39}, "sites": [["V", "2e", 0.1196, 0.25, 0.1973], ["V", "2e", 0.1199, 0.25, 0.7184], ["V", "2e", 0.6359, 0.25, 0.935], ["Al", "2e", 0.6376, 0.25, 0.4306]]}}, "values": {"formation_energy_eV_per_atom": -0.167, "energy_above_hull_meV_per_atom": 111, "cohesive_energy_eV_per_atom": 4.57, "band_gap_eV": 0.0, "states_at_fermi_level_per_eV_per_atom": 0.8, "unenhanced_sommerfeld_coefficient_mJ_per_K2_per_mol_of_atoms": 1.89, "density_g_per_cm3": 5.37, "volume_Å3_per_atom": 13.89, "magnetic_order": "antiferromagnetic", "kind_of_order_is_decided_in_this_method": true, "net_moment_μB_per_formula_unit": 0.0, "dimensions_of_bonding": 3, "is_polar": false, "nearest_neighbours_Å": {"V–V": 2.5, "V–Al": 2.61}, "neighbours": {"V1": "10 V at 2.50 to 3.21 Å and 4 Al (1 at 2.68, 1 at 2.98 and 2 at 2.99 Å)", "V2": "10 V at 2.50 to 3.12 Å and 3 Al at 2.63 Å", "V3": "10 V at 2.59 to 3.21 Å and 4 Al (1 at 2.61, 1 at 2.68 and 2 at 2.97 Å)", "Al": "11 V at 2.61 to 2.99 Å and 2 Al at 2.69 Å"}, "lowest_mixture_of_other_formulas": [{"formula": "V13Al3", "space_group": "Amm2", "share_of_atoms": 0.8, "formation_energy_eV_per_atom": -0.181, "structure_is_by_analogy": true}, {"formula": "VAl", "space_group": "P2_1/m", "share_of_atoms": 0.2, "formation_energy_eV_per_atom": -0.351, "structure_is_from": "OQMD"}], "energy_above_that_mixture_meV_per_atom": 48}, "measured": ["Measured on V3Al (phase not stated): band gap 0 eV (a metal, no gap)."], "notes_on_the_results": {"notes": ["The hull is built from a list of measured and predicted phases of these elements, in the same method. Most of those were relaxed by a learned potential and then loosely by DFT, which in a few left the potential's cell as it was. Where a further search of such a phase's structure and magnetic order ended lower and lowers the hull, that result counts.", "The crystal lies 111 meV per atom above another structure of this formula, one from our own calculations in space group Fm-3m. That structure has a formation energy of −0.278 eV per atom and 14.2 Å³ per atom, and is listed with 4 atoms in its primitive cell. On its own mesh of k-points, that structure's gap is 0.6 eV in r²SCAN (a full calculation may find another magnetic order, and a gap that differs by about 1 eV).", "Another structure of this formula, one from the Materials Project in space group Pm-3n, lies 15 meV per atom below the crystal."]}, "run_times": {"relaxation_and_ground_state": ["The learned potential PET-OMat, first guess at the structure, which DFT may not use (8 atoms): 10 s on 4 vCPUs (AMD EPYC).", "r²SCAN single point, 2 runs (8 atoms): 16 s (420 k-points, light settings) and 20 s (90 k-points, spin-polarised) on 4 vCPUs (Intel Xeon).", "r²SCAN single point, 50 runs (spin-polarised): from 7 s (8 atoms, 400 k-points, light settings) to 40 s (16 atoms, 200 k-points, light settings) on 16 vCPUs, summing to 16 min.", "r²SCAN relaxation, 4 runs (spin-polarised): from 35 s (16 atoms, 192 k-points, 7 steps) to 52 s (8 atoms, 336 k-points, 8 steps) on 16 vCPUs (Intel Xeon), summing to 2.9 min.", "r²SCAN single point (8 atoms, 420 k-points, spin-polarised, light settings): 84 s on 16 vCPUs (Intel Xeon).", "r²SCAN single point with band energies (16 atoms, 384 k-points, bands at 276 k-points, spin-polarised): 56 s on 16 vCPUs (Intel Xeon).", "Together these used 5.6 vCPU-hours."]}}